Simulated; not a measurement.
{"formula": "CaRh2TeO6", "space_group": "R3", "property": "effective masses", "method": {"name": "r²SCAN without spin–orbit coupling or phonons, as the bare bands' conductivity masses, averaged over each edge's carriers at 300 K", "program": "The DFT code and BoltzTraP2 26.3.1"}, "notes": ["A carrier's mass is the harmonic mean over directions.", "The distance to the next band is the least at one k-point, among the states within 0.1 eV of the edge.", "Spin–orbit coupling on its heavy atoms can change the masses markedly.", "Coordinates of k are in the reciprocal axes of the conventional cell."], "caution": "Some of these results are doubtful; see the notes after them.", "structure": {"cell": {"a": 5.561, "c": 13.295}, "sites": [["Ca", "3a", 0, 0, 0], ["Rh", "3a", 0, 0, 0.2272], ["Rh", "3a", 0, 0, 0.7326], ["Te", "3a", 0, 0, 0.5141], ["O", "9b", 0.0642, 0.3481, 0.8072], ["O", "9b", 0.0928, 0.7133, 0.2912]], "relaxed_in": "r²SCAN", "starting_structure": "a calculated one from the Alexandria database"}, "values": {"electron_mass_mₑ": 1.5, "electron_masses_by_direction_mₑ": {"in the ab plane": 1.5, "along c": 1.4}, "electron_density_of_states_mass_mₑ": 2.3, "effective_density_of_conduction_states_at_300_K_per_cm3": 8.7e+19, "conduction_bottom_at": "near k = (0, 0, 0.27)", "distance_to_the_next_conduction_band_eV": 0.0, "hole_mass_mₑ": 3.6, "hole_masses_by_direction_mₑ": {"in the ab plane": 2.8, "along c": 7.4}, "hole_density_of_states_mass_mₑ": 13, "effective_density_of_valence_states_at_300_K_per_cm3": 1.2e+21, "valence_top_at": "near k = (0.56, −0.14, 0.49)", "distance_to_the_next_valence_band_eV": 0.41}, "ground_state": {"method": "r²SCAN", "program": "dft", "energy_above_hull_meV_per_atom": 103, "magnetic_order": "none"}, "notes_on_the_results": {"notes": ["HSE06 puts the valence top at zone-boundary point k = (0.5, 0, 0.5), so the holes' masses may differ from these.", "The gap of these bands, 0.86 eV, is well under HSE06's with spin–orbit coupling, 1.93, but HSE06 can overstate the gaps of such compounds, so either may be the nearer.", "The remaining notes are on the crystal's structure and ground state.", "In our tests on compounds of Rh, Ir, Pd, Pt or Au with oxygen or a halogen, so narrow a gap in r²SCAN was typically 45 to 65% narrower than HSE06's, which may itself be too wide."], "on_the_method": {"known_error": "We have no test on bands as narrow as its holes', whose masses depend strongly on the functional, and whose real carriers often hop as small polarons."}}, "run_times": {"this_property": ["r²SCAN single point with band energies, 2 runs (10 atoms, 6×6×6 k-mesh): 11 s (bands at 2 k-points) and 16 s (bands at 78 k-points) on 4 vCPUs (AMD EPYC).", "r²SCAN single point with band energies, 4 runs (10 atoms, 6×6×6 k-mesh): from 8 s (bands at 269 k-points) to 16 s (bands at 320 k-points) on 16 vCPUs (AMD EPYC), summing to 47 s.", "BoltzTraP2, band interpolation and Boltzmann transport (10 atoms, 4 bands, 609 irreducible k-points): 9 s on 4 vCPUs (AMD EPYC).", "Together these used 15 vCPU-minutes."]}}